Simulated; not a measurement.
{"formula": "ZrTe5", "space_group": "Cm", "property": "surface energy and band edges", "of": {"face": "(2 0 -3)", "terminations": ["Te, with Te at 1.65 Å and Zr at 2.18 Å beneath it as cut", "Te, with Te at 0.43 Å, Te at 0.68 Å and Zr at 2.68 Å beneath it as cut"]}, "method": {"name": "r²SCAN+rVV10 on a slab", "program": "dft"}, "notes": ["The cut isn't flat, but goes round some atoms.", "The cut breaks 1.5 Zr–Te (3.02 Å) bonds per nm², for the two new faces together.", "The slab's two sides differ, so its energy and stress are their means, and any pair of numbers is in the order of the terminations.", "The slab is bare and stoichiometric. A learned potential (PET-OMat) chose its cut.", "The values leave out spin–orbit coupling.", "The remaining notes are on the crystal's structure and ground state.", "With spin–orbit coupling a gap in r²SCAN+rVV10 is usually too narrow, so it needn't be nearer the real one than the gap without."], "caution": "Some of these results are doubtful; see the notes after them.", "structure": {"cell": {"a": 13.897, "b": 3.998, "c": 8.904, "beta": 127.44}, "sites": [["Zr", "2a", 0, 0, 0], ["Te", "2a", 0.0572, 0, 0.7295], ["Te", "2a", 0.3664, 0, 0.681], ["Te", "2a", 0.5167, 0, 0.2618], ["Te", "2a", 0.6951, 0, 0.191], ["Te", "2a", 0.7523, 0, 0.9094]], "relaxed_in": "r²SCAN+rVV10", "starting_structure": "a calculated one from the Alexandria database", "slab": {"atoms": 42, "thickness_A": 20.3, "surface_cell": {"a": 4.0, "b": 17.09, "gamma": 96.7}}}, "values": {"mean_surface_energy_J_per_m2": null, "ionisation_energy_eV": null, "electron_affinity_eV": null}, "ground_state": {"method": "r²SCAN+rVV10", "program": "dft", "energy_above_hull_meV_per_atom": 41, "magnetic_order": "none"}, "notes_on_the_results": {"notes": ["As cut, the slab has an electric field inside, from a polar cut or from charge that passes between its sides, and it wasn't relaxed. Another termination of this face needn't have one. Such a field tilts a slab's levels, and makes its energy depend on its thickness. So its figures are unreliable, and none is given as a value.", "The remaining notes are on the crystal's structure and ground state.", "The crystal lies 41 meV per atom above another structure of this formula, one from the Materials Project in space group Cmcm.", "In r²SCAN+rVV10, a gap as narrow as this crystal's is often half the real one, or less."], "on_the_method": {"known_error": "None applies, since it gives no value."}}, "run_times": {"this_property": ["The learned potential PET-OMat, first guess at the structure, which DFT may not use (6 atoms): 11 s on 4 vCPUs (AMD EPYC).", "The learned potential PET-OMat, screening and relaxations of candidate slabs, 4 runs (at most 128 atoms): from 52 s (1 face) to 3.2 min (14 faces) on 16 vCPUs, summing to 6.6 min.", "r²SCAN+rVV10 single point, 8 runs: from 19 s (18 atoms, 32 k-points, cell with vacuum) to 2.5 min (42 atoms, 56 k-points, cell with vacuum) on 16 vCPUs (AMD EPYC), summing to 8.8 min.", "r²SCAN+rVV10 single point, 4 runs (6 atoms): from 18 s to 26 s (both of those: 192 k-points) on 4 vCPUs (AMD EPYC), summing to 91 s.", "r²SCAN+rVV10 single point with band energies, 2 runs (6 atoms, bands at 1 k-point): 11 s (81 k-points) and 13 s (108 k-points) on 4 vCPUs (AMD EPYC).", "HSE06 single point with band energies (6 atoms, 81 k-points, bands at 7 k-points): 36 s on 16 vCPUs (AMD EPYC).", "Together these used 4.4 vCPU-hours.", "These runs were for 5 cuts of its faces together."]}}